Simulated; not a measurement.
{"formula": "Pt2Si", "space_group": "I4/mmm", "property": "surface energy and work function", "of": {"face": "(0 0 1)", "termination": "half a plane of Si, with 2 Pt at 1.49 Å beneath it as cut"}, "method": {"name": "r²SCAN on a slab", "program": "dft", "known_error": "In our r²SCAN tests, work functions were 0.2 eV too low on average and up to 0.7 (37 faces of 16 crystals), and five elements' mean surface energies within 21% of measurement; compounds' are untested."}, "notes": ["The surface stress is rough: in our test on one face of a metal, it went from 0.8 to 1.9 N/m with the mesh and the thickness.", "The cut leaves half of one plane on each side, and a face that ends in a whole plane can have very different values.", "The cut breaks 25.7 Pt–Si (2.47 Å) and 12.8 Pt–Pt (2.98 Å) bonds per nm², for the two new faces together.", "The slab is bare and stoichiometric. A learned potential (PET-OMat) chose its cut and starting positions, from which r²SCAN relaxed it. A reconstruction may have been missed, and no other thickness was tried.", "The values leave out spin–orbit coupling."], "values": {"surface_energy_J_per_m2": 1.53, "work_function_eV": 5.07, "tensile_surface_stress_averaged_over_directions_N_per_m": 0.3, "outer_atoms_move_out_from_slab_middle_A": {"Si": -0.36}}, "measured": ["Measured on Pt2Si (I4/mmm): work function 5.6 eV (approximate mid-value of reported values).", "Measured on Pt2Si (I4/mmm): work function 5.6 eV."], "structure": {"cell": {"a": 3.945, "c": 5.952}, "sites": [["Pt", "4d", 0, 0.5, 0.25], ["Si", "2a", 0, 0, 0]], "relaxed_in": "r²SCAN", "starting_structure": "a measured one from the Crystallography Open Database", "slab": {"atoms": 30, "thickness_A": 14.9, "surface_cell": {"a": 5.58, "b": 5.58, "gamma": 90.0}}}, "ground_state": {"method": "r²SCAN", "program": "dft", "energy_above_hull_meV_per_atom": 0, "magnetic_order": "none"}, "run_times": {"this_property": ["The learned potential PET-OMat, first guess at the structure, which DFT may not use (3 atoms): 10 s on 4 vCPUs (AMD EPYC).", "The learned potential PET-OMat, screening and relaxations of candidate slabs, 3 runs (at most 112 atoms): from 22 s (1 face) to 97 s (13 faces) on 16 vCPUs (Intel Xeon), summing to 2.5 min.", "r²SCAN relaxation in a fixed cell, 3 runs (cell with vacuum): from 72 s (15 atoms, 100 k-points, 5 steps) to 2.1 min (24 atoms, 63 k-points, 4 steps) on 16 vCPUs, summing to 5.2 min.", "r²SCAN single point, 4 runs: from 25 s (6 atoms, 2,200 k-points) to 91 s (30 atoms, 100 k-points, cell with vacuum) on 16 vCPUs (AMD EPYC), summing to 3.3 min.", "r²SCAN single point, 2 runs (3 atoms): 42 s (3,920 k-points) and 50 s (4,480 k-points) on 4 vCPUs (Intel Xeon).", "Together these used 3.1 vCPU-hours.", "These runs were for 3 cuts of its faces together."]}}